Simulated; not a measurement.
{"formula": "SrMn7O12", "space_group": "Im-3", "property": "vacancy", "of": {"defect": "Mn vacancy", "site": ["Mn", "8c", 0.25, 0.25, 0.25], "charge": 0}, "method": {"name": "r²SCAN+U (U = 1.7 eV on Mn) supercell, relaxed in a fixed cell", "program": "dft", "known_error": ""}, "notes": ["It is in a ferromagnetic supercell of 80 atoms that repeats every 10.5 Å.", "No start put an electron or a hole on a chosen atom, so a lower state in which one is trapped may have been missed.", "With a U, the energy of elemental Mn has a shift that is fitted to measured formation enthalpies.", "In the compound the chemical potential of Mn is at most its element's, and wherever it is lower, the vacancy costs less by as much.", "An element's sites are numbered in the order in which the structure lists them.", "The remaining notes are on the crystal's structure and ground state.", "r²SCAN+U can choose the wrong magnetic order, or give one to a crystal that really has none."], "caution": "The crystal's structure or ground state is in some doubt; see the notes after the results.", "structure": {"cell": {"a": 7.426}, "sites": [["Sr", "2a", 0, 0, 0], ["Mn", "6b", 0, 0.5, 0.5], ["Mn", "8c", 0.25, 0.25, 0.25], ["O", "24g", 0, 0.1799, 0.3116]], "relaxed_in": "r²SCAN+U (U = 1.7 eV on Mn)", "starting_structure": "a calculated one from the Materials Project"}, "values": {"formation_energy_with_its_atom_put_in_its_element_eV": 5.1, "the_same_with_no_atom_moved_eV": 7.38, "element_as": "Mn's fitted energy", "change_of_net_moment_muB": -7.0}, "ground_state": {"method": "r²SCAN+U", "program": "dft", "energy_above_hull_meV_per_atom": 0, "magnetic_order": "ferromagnetic", "kind_of_order_is_decided_in_this_method": false}, "notes_on_the_results": {"notes": ["Of the sites that DFT relaxed, the cheapest is Mn2.", "Relaxing moves the nearest atoms: 6 O by 0.17 Å outwards.", "A learned potential (PET-OMat) gave DFT its first guesses, and found no other low minimum by pushing the atoms around this vacancy. Also relaxed: Mn1, 0.80 eV higher (its largest move is O's 0.15 Å). That comparison is only on the relaxation's coarser k-points.", "The remaining notes are on the crystal's structure and ground state.", "The Mn ions lie on a symmetry axis and, by a rough count from the net moment, may have their d level partly filled, and no run started from a Jahn–Teller distortion that alternates from ion to ion. So r²SCAN+U could have missed a gap that needs such a distortion, or an order of the orbitals or charges.", "The ground state's Fermi level lies about 1.0 eV above a gap of about 0.4 eV, with 3 electrons between them for every 20 atoms.", "The crystal comes out as a metal with its U, which suits insulators: a U favours moments, and an order of charges or orbitals that would open a gap can be missed."]}, "run_times": {"this_property": ["The learned potential PET-OMat, relaxations of a supercell with a vacancy (79 atoms, 2 defect positions): 69 s on 16 vCPUs (AMD EPYC).", "r²SCAN+U relaxation in a fixed cell, 3 runs (3×3×3 k-mesh, spin-polarised): from 55 s (79 atoms, 4 steps) to 2.0 min (79 atoms, 14 steps) on 16 vCPUs (AMD EPYC), summing to 4.0 min.", "r²SCAN+U single point, 4 runs (spin-polarised): from 20 s (20 atoms, 864 k-points) to 3.8 min (79 atoms, 6×6×6 k-mesh) on 16 vCPUs (AMD EPYC), summing to 5.6 min.", "r²SCAN+U single point (20 atoms, 108 k-points, spin-polarised): 17 s on 4 vCPUs (AMD EPYC).", "Together these used 2.9 vCPU-hours.", "Its runs, timed or not, include those on the perfect crystal, but not any shared ones behind its element's energy."]}}